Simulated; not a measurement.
{"series": "On SnF₄(001), one Sn atom takes one OCH₃ after another", "what_changes": "their number", "about": "These values are gathered from the members' own records, and the series may have further members that aren't given here. A pair of members is compared in the methods that have both. The methods disagree on it if two put it in opposite orders, each by more than any stated margin, and it's otherwise too close to tell if one is within that margin. Signs are counted likewise. A percentage is null where the mean size is within the margin. Agreement between methods doesn't show that they're right.", "quantities": [{"quantity": "the energy to take up the last ligand from its acid, in eV", "methods_and_checks": ["A model of a step in thermal atomic layer etching. Materials and reagents are varied systematically, so this pair needn't be a known or workable etch. Each value is the energy of its equation's right side less the left, so a large positive one is a very unfavourable step. What isn't in square brackets is a gas. Each gas is the one written molecule, though some would condense or form dimers, as those of Al and Ga do strongly. Plane-wave PAW DFT, with no zero-point terms. Learned potentials proposed the structures, r²SCAN+rVV10 converged them, and any other method is a single point on those. RPBE has no dispersion term, so can put a state that dispersion binds, as it does a large adsorbed molecule, far too high. This sort missed our check against the temperatures at which chlorosilanes and TiCl₄ begin to etch fluoride powders, which tests only an order. Over 17 cases, the energy of an atom's whole removal from one flat face in r²SCAN+rVV10 put 28 of 38 like pairs (74%) in the measured order, where the mark was 75% and chance gives 50%. Those cases rest on seven slabs, and no other ligand or sort of surface was tested. With two or more ligands on the atom, one search alone can miss a far lower form. "], "members": [{"member": "1", "note": "[surface] + CH₃OH → [Sn with 1 OCH₃] + HF.", "r²SCAN+rVV10": 0.06, "HSE06-D3(BJ)": 0.02, "rev-vdW-DF2": 0.01, "RPBE": 0.27, "ωB97M-V": 0.03}, {"member": "2", "note": "[Sn with 1 OCH₃] + CH₃OH → [Sn with 2 OCH₃] + HF.", "r²SCAN+rVV10": 0.18, "HSE06-D3(BJ)": 0.2, "rev-vdW-DF2": 0.05, "RPBE": 0.4, "ωB97M-V": 0.12}, {"member": "3", "note": "[Sn with 2 OCH₃] + CH₃OH → [Sn with 3 OCH₃] + HF.", "r²SCAN+rVV10": 0.21, "HSE06-D3(BJ)": 0.23, "rev-vdW-DF2": 0.09, "RPBE": 0.49, "ωB97M-V": 0.15}, {"member": "4", "note": "[Sn with 3 OCH₃] + CH₃OH → [Sn with 4 OCH₃] + HF. By a learned potential, the surface with 4 OCH₃ on its Sn atom and 4 F fewer is metastable by about 0.4 eV.", "r²SCAN+rVV10": 0.62, "HSE06-D3(BJ)": 0.64, "rev-vdW-DF2": 0.48, "RPBE": 0.89, "ωB97M-V": 0.57}], "agreement": {"margin": 0.03, "all methods but RPBE": {"on_each_member's_sign": {"agree": 3, "disagree": 0, "too_close_to_tell": 1}, "on_each_pair's_order": {"agree": 5, "disagree": 0, "too_close_to_tell": 1}}, "all methods": {"on_each_member's_sign": {"agree": 3, "disagree": 0, "too_close_to_tell": 1}, "on_each_pair's_order": {"agree": 5, "disagree": 0, "too_close_to_tell": 1}}, "HSE06-D3(BJ) against r²SCAN+rVV10": {"on_each_member's_sign": {"agree": 3, "disagree": 0, "too_close_to_tell": 1}, "on_each_pair's_order": {"agree": 5, "disagree": 0, "too_close_to_tell": 1}, "mean_difference": 0.005, "mean_absolute_difference_as_percent_of_the_mean_size": 9.3, "mean_absolute_difference_in_changes_between_members_as_percent_of_their_mean_size": 10.5}, "rev-vdW-DF2 against r²SCAN+rVV10": {"on_each_member's_sign": {"agree": 3, "disagree": 0, "too_close_to_tell": 1}, "on_each_pair's_order": {"agree": 5, "disagree": 0, "too_close_to_tell": 1}, "mean_difference": -0.11, "mean_absolute_difference_as_percent_of_the_mean_size": 41.1, "mean_absolute_difference_in_changes_between_members_as_percent_of_their_mean_size": 16.4}, "ωB97M-V against r²SCAN+rVV10": {"on_each_member's_sign": {"agree": 3, "disagree": 0, "too_close_to_tell": 1}, "on_each_pair's_order": {"agree": 5, "disagree": 0, "too_close_to_tell": 1}, "mean_difference": -0.05, "mean_absolute_difference_as_percent_of_the_mean_size": 18.7, "mean_absolute_difference_in_changes_between_members_as_percent_of_their_mean_size": 5.8}, "RPBE against r²SCAN+rVV10": {"on_each_member's_sign": {"agree": 4, "disagree": 0}, "on_each_pair's_order": {"agree": 5, "disagree": 0, "too_close_to_tell": 1}, "mean_difference": 0.245, "mean_absolute_difference_as_percent_of_the_mean_size": 91.6, "mean_absolute_difference_in_changes_between_members_as_percent_of_their_mean_size": 15.2}}}, {"quantity": "the energy for the atom to leave with its ligands, in eV", "methods_and_checks": ["A model of a step in thermal atomic layer etching. Materials and reagents are varied systematically, so this pair needn't be a known or workable etch. Each value is the energy of its equation's right side less the left, so a large positive one is a very unfavourable step. What isn't in square brackets is a gas. Each gas is the one written molecule, though some would condense or form dimers, as those of Al and Ga do strongly. Plane-wave PAW DFT, with no zero-point terms. Learned potentials proposed the structures, r²SCAN+rVV10 converged them, and any other method is a single point on those. RPBE has no dispersion term, so can put a state that dispersion binds, as it does a large adsorbed molecule, far too high. This sort missed our check against the temperatures at which chlorosilanes and TiCl₄ begin to etch fluoride powders, which tests only an order. Over 17 cases, the energy of an atom's whole removal from one flat face in r²SCAN+rVV10 put 28 of 38 like pairs (74%) in the measured order, where the mark was 75% and chance gives 50%. Those cases rest on seven slabs, and no other ligand or sort of surface was tested. With two or more ligands on the atom, one search alone can miss a far lower form. "], "members": [{"member": "1", "note": "[Sn with 1 OCH₃] → [vacancy] + SnF₃(OCH₃).", "r²SCAN+rVV10": 4.73, "HSE06-D3(BJ)": 4.21, "rev-vdW-DF2": 3.45, "RPBE": 1.45, "ωB97M-V": 4.47}, {"member": "2", "note": "[Sn with 2 OCH₃] → [vacancy] + SnF₂(OCH₃)₂.", "r²SCAN+rVV10": 4.82, "HSE06-D3(BJ)": 4.26, "rev-vdW-DF2": 3.63, "RPBE": 1.37, "ωB97M-V": 4.6}, {"member": "3", "note": "[Sn with 3 OCH₃] → [vacancy] + SnF(OCH₃)₃.", "r²SCAN+rVV10": 4.97, "HSE06-D3(BJ)": 4.35, "rev-vdW-DF2": 3.85, "RPBE": 1.29, "ωB97M-V": 4.78}, {"member": "4", "note": "[Sn with 4 OCH₃] → [vacancy] + Sn(OCH₃)₄. By a learned potential, the surface with 4 OCH₃ on its Sn atom and 4 F fewer is metastable by about 0.4 eV.", "r²SCAN+rVV10": 4.76, "HSE06-D3(BJ)": 4.08, "rev-vdW-DF2": 3.75, "RPBE": 0.88, "ωB97M-V": 4.6}], "agreement": {"margin": 0.03, "all methods but RPBE": {"on_each_member's_sign": {"agree": 4, "disagree": 0}, "on_each_pair's_order": {"agree": 4, "disagree": 2}}, "all methods": {"on_each_member's_sign": {"agree": 4, "disagree": 0}, "on_each_pair's_order": {"agree": 1, "disagree": 5}}, "HSE06-D3(BJ) against r²SCAN+rVV10": {"on_each_member's_sign": {"agree": 4, "disagree": 0}, "on_each_pair's_order": {"agree": 5, "disagree": 0, "too_close_to_tell": 1}, "mean_difference": -0.595, "mean_absolute_difference_as_percent_of_the_mean_size": 12.3, "mean_absolute_difference_in_changes_between_members_as_percent_of_their_mean_size": 69.2}, "rev-vdW-DF2 against r²SCAN+rVV10": {"on_each_member's_sign": {"agree": 4, "disagree": 0}, "on_each_pair's_order": {"agree": 4, "disagree": 1, "too_close_to_tell": 1}, "mean_difference": -1.15, "mean_absolute_difference_as_percent_of_the_mean_size": 23.9, "mean_absolute_difference_in_changes_between_members_as_percent_of_their_mean_size": 112.8}, "ωB97M-V against r²SCAN+rVV10": {"on_each_member's_sign": {"agree": 4, "disagree": 0}, "on_each_pair's_order": {"agree": 4, "disagree": 0, "too_close_to_tell": 2}, "mean_difference": -0.208, "mean_absolute_difference_as_percent_of_the_mean_size": 4.3, "mean_absolute_difference_in_changes_between_members_as_percent_of_their_mean_size": 42.3}, "RPBE against r²SCAN+rVV10": {"on_each_member's_sign": {"agree": 4, "disagree": 0}, "on_each_pair's_order": {"agree": 2, "disagree": 3, "too_close_to_tell": 1}, "mean_difference": -3.57, "mean_absolute_difference_as_percent_of_the_mean_size": 74.1, "mean_absolute_difference_in_changes_between_members_as_percent_of_their_mean_size": 260.3}}}, {"quantity": "the energy of the whole removal from this site, in eV", "methods_and_checks": ["A model of a step in thermal atomic layer etching. Materials and reagents are varied systematically, so this pair needn't be a known or workable etch. Each value is the energy of its equation's right side less the left, so a large positive one is a very unfavourable step. What isn't in square brackets is a gas. Each gas is the one written molecule, though some would condense or form dimers, as those of Al and Ga do strongly. Plane-wave PAW DFT, with no zero-point terms. Learned potentials proposed the structures, r²SCAN+rVV10 converged them, and any other method is a single point on those. RPBE has no dispersion term, so can put a state that dispersion binds, as it does a large adsorbed molecule, far too high. This sort missed our check against the temperatures at which chlorosilanes and TiCl₄ begin to etch fluoride powders, which tests only an order. Over 17 cases, the energy of an atom's whole removal from one flat face in r²SCAN+rVV10 put 28 of 38 like pairs (74%) in the measured order, where the mark was 75% and chance gives 50%. Those cases rest on seven slabs, and no other ligand or sort of surface was tested. With two or more ligands on the atom, one search alone can miss a far lower form. "], "members": [{"member": "1", "note": "[surface] + CH₃OH → [vacancy] + SnF₃(OCH₃) + HF.", "r²SCAN+rVV10": 4.78, "HSE06-D3(BJ)": 4.24, "rev-vdW-DF2": 3.46, "RPBE": 1.72, "ωB97M-V": 4.51}, {"member": "2", "note": "[surface] + 2 CH₃OH → [vacancy] + SnF₂(OCH₃)₂ + 2 HF.", "r²SCAN+rVV10": 5.06, "HSE06-D3(BJ)": 4.48, "rev-vdW-DF2": 3.69, "RPBE": 2.04, "ωB97M-V": 4.76}, {"member": "3", "note": "[surface] + 3 CH₃OH → [vacancy] + SnF(OCH₃)₃ + 3 HF.", "r²SCAN+rVV10": 5.41, "HSE06-D3(BJ)": 4.8, "rev-vdW-DF2": 4.01, "RPBE": 2.45, "ωB97M-V": 5.09}, {"member": "4", "note": "[surface] + 4 CH₃OH → [vacancy] + Sn(OCH₃)₄ + 4 HF.", "r²SCAN+rVV10": 5.82, "HSE06-D3(BJ)": 5.17, "rev-vdW-DF2": 4.38, "RPBE": 2.93, "ωB97M-V": 5.48}], "agreement": {"margin": 0.03, "all methods but RPBE": {"on_each_member's_sign": {"agree": 4, "disagree": 0}, "on_each_pair's_order": {"agree": 6, "disagree": 0}}, "all methods": {"on_each_member's_sign": {"agree": 4, "disagree": 0}, "on_each_pair's_order": {"agree": 6, "disagree": 0}}, "HSE06-D3(BJ) against r²SCAN+rVV10": {"on_each_member's_sign": {"agree": 4, "disagree": 0}, "on_each_pair's_order": {"agree": 6, "disagree": 0}, "mean_difference": -0.595, "mean_absolute_difference_as_percent_of_the_mean_size": 11.3, "mean_absolute_difference_in_changes_between_members_as_percent_of_their_mean_size": 10.4}, "rev-vdW-DF2 against r²SCAN+rVV10": {"on_each_member's_sign": {"agree": 4, "disagree": 0}, "on_each_pair's_order": {"agree": 6, "disagree": 0}, "mean_difference": -1.38, "mean_absolute_difference_as_percent_of_the_mean_size": 26.2, "mean_absolute_difference_in_changes_between_members_as_percent_of_their_mean_size": 11.2}, "ωB97M-V against r²SCAN+rVV10": {"on_each_member's_sign": {"agree": 4, "disagree": 0}, "on_each_pair's_order": {"agree": 6, "disagree": 0}, "mean_difference": -0.308, "mean_absolute_difference_as_percent_of_the_mean_size": 5.8, "mean_absolute_difference_in_changes_between_members_as_percent_of_their_mean_size": 6.6}, "RPBE against r²SCAN+rVV10": {"on_each_member's_sign": {"agree": 4, "disagree": 0}, "on_each_pair's_order": {"agree": 6, "disagree": 0}, "mean_difference": -2.98, "mean_absolute_difference_as_percent_of_the_mean_size": 56.6, "mean_absolute_difference_in_changes_between_members_as_percent_of_their_mean_size": 16.4}}}, {"quantity": "the energy of the whole removal from the bulk crystal, in eV", "methods_and_checks": ["A model of a step in thermal atomic layer etching. Materials and reagents are varied systematically, so this pair needn't be a known or workable etch. Each value is the energy of its equation's right side less the left, so a large positive one is a very unfavourable step. What isn't in square brackets is a gas. Each gas is the one written molecule, though some would condense or form dimers, as those of Al and Ga do strongly. Plane-wave PAW DFT, with no zero-point terms. Learned potentials proposed the structures, r²SCAN+rVV10 converged them, and any other method is a single point on those. RPBE has no dispersion term, so can put a state that dispersion binds, as it does a large adsorbed molecule, far too high. This sort missed our check against the temperatures at which chlorosilanes and TiCl₄ begin to etch fluoride powders, which tests only an order. Over 17 cases, the energy of an atom's whole removal from one flat face in r²SCAN+rVV10 put 28 of 38 like pairs (74%) in the measured order, where the mark was 75% and chance gives 50%. Those cases rest on seven slabs, and no other ligand or sort of surface was tested. With two or more ligands on the atom, one search alone can miss a far lower form. "], "members": [{"member": "1", "note": "[Sn's share of the crystal] + CH₃OH → SnF₃(OCH₃) + HF.", "r²SCAN+rVV10": 2.35, "HSE06-D3(BJ)": 1.94, "rev-vdW-DF2": 1.65, "RPBE": 0.55, "ωB97M-V": 2.17}, {"member": "2", "note": "[Sn's share of the crystal] + 2 CH₃OH → SnF₂(OCH₃)₂ + 2 HF.", "r²SCAN+rVV10": 2.63, "HSE06-D3(BJ)": 2.18, "rev-vdW-DF2": 1.88, "RPBE": 0.87, "ωB97M-V": 2.43}, {"member": "3", "note": "[Sn's share of the crystal] + 3 CH₃OH → SnF(OCH₃)₃ + 3 HF.", "r²SCAN+rVV10": 2.98, "HSE06-D3(BJ)": 2.5, "rev-vdW-DF2": 2.2, "RPBE": 1.28, "ωB97M-V": 2.76}, {"member": "4", "note": "[Sn's share of the crystal] + 4 CH₃OH → Sn(OCH₃)₄ + 4 HF.", "r²SCAN+rVV10": 3.39, "HSE06-D3(BJ)": 2.87, "rev-vdW-DF2": 2.57, "RPBE": 1.76, "ωB97M-V": 3.14}], "agreement": {"margin": 0.03, "all methods but RPBE": {"on_each_member's_sign": {"agree": 4, "disagree": 0}, "on_each_pair's_order": {"agree": 6, "disagree": 0}}, "all methods": {"on_each_member's_sign": {"agree": 4, "disagree": 0}, "on_each_pair's_order": {"agree": 6, "disagree": 0}}, "HSE06-D3(BJ) against r²SCAN+rVV10": {"on_each_member's_sign": {"agree": 4, "disagree": 0}, "on_each_pair's_order": {"agree": 6, "disagree": 0}, "mean_difference": -0.465, "mean_absolute_difference_as_percent_of_the_mean_size": 16.4, "mean_absolute_difference_in_changes_between_members_as_percent_of_their_mean_size": 10.4}, "rev-vdW-DF2 against r²SCAN+rVV10": {"on_each_member's_sign": {"agree": 4, "disagree": 0}, "on_each_pair's_order": {"agree": 6, "disagree": 0}, "mean_difference": -0.763, "mean_absolute_difference_as_percent_of_the_mean_size": 26.9, "mean_absolute_difference_in_changes_between_members_as_percent_of_their_mean_size": 11.2}, "ωB97M-V against r²SCAN+rVV10": {"on_each_member's_sign": {"agree": 4, "disagree": 0}, "on_each_pair's_order": {"agree": 6, "disagree": 0}, "mean_difference": -0.213, "mean_absolute_difference_as_percent_of_the_mean_size": 7.5, "mean_absolute_difference_in_changes_between_members_as_percent_of_their_mean_size": 6.6}, "RPBE against r²SCAN+rVV10": {"on_each_member's_sign": {"agree": 4, "disagree": 0}, "on_each_pair's_order": {"agree": 6, "disagree": 0}, "mean_difference": -1.72, "mean_absolute_difference_as_percent_of_the_mean_size": 60.7, "mean_absolute_difference_in_changes_between_members_as_percent_of_their_mean_size": 16.4}}}, {"quantity": "the energy to take up the last ligand from another reagent, in eV", "methods_and_checks": ["A model of a step in thermal atomic layer etching. Materials and reagents are varied systematically, so this pair needn't be a known or workable etch. Each value is the energy of its equation's right side less the left, so a large positive one is a very unfavourable step. What isn't in square brackets is a gas. Each gas is the one written molecule, though some would condense or form dimers, as those of Al and Ga do strongly. Plane-wave PAW DFT, with no zero-point terms. Learned potentials proposed the structures, r²SCAN+rVV10 converged them, and any other method is a single point on those. RPBE has no dispersion term, so can put a state that dispersion binds, as it does a large adsorbed molecule, far too high. This sort missed our check against the temperatures at which chlorosilanes and TiCl₄ begin to etch fluoride powders, which tests only an order. Over 17 cases, the energy of an atom's whole removal from one flat face in r²SCAN+rVV10 put 28 of 38 like pairs (74%) in the measured order, where the mark was 75% and chance gives 50%. Those cases rest on seven slabs, and no other ligand or sort of surface was tested. With two or more ligands on the atom, one search alone can miss a far lower form. "], "members": [{"member": "1", "note": "[surface] + Si(CH₃)₃(OCH₃) → [Sn with 1 OCH₃] + SiF(CH₃)₃.", "r²SCAN+rVV10": -0.49, "HSE06-D3(BJ)": -0.49, "rev-vdW-DF2": -0.49, "RPBE": -0.34, "ωB97M-V": -0.48}, {"member": "2", "note": "[Sn with 1 OCH₃] + Si(CH₃)₃(OCH₃) → [Sn with 2 OCH₃] + SiF(CH₃)₃.", "r²SCAN+rVV10": -0.37, "HSE06-D3(BJ)": -0.31, "rev-vdW-DF2": -0.46, "RPBE": -0.21, "ωB97M-V": -0.39}, {"member": "3", "note": "[Sn with 2 OCH₃] + Si(CH₃)₃(OCH₃) → [Sn with 3 OCH₃] + SiF(CH₃)₃.", "r²SCAN+rVV10": -0.34, "HSE06-D3(BJ)": -0.28, "rev-vdW-DF2": -0.41, "RPBE": -0.13, "ωB97M-V": -0.37}, {"member": "4", "note": "[Sn with 3 OCH₃] + Si(CH₃)₃(OCH₃) → [Sn with 4 OCH₃] + SiF(CH₃)₃. By a learned potential, the surface with 4 OCH₃ on its Sn atom and 4 F fewer is metastable by about 0.4 eV.", "r²SCAN+rVV10": 0.07, "HSE06-D3(BJ)": 0.13, "rev-vdW-DF2": -0.02, "RPBE": 0.28, "ωB97M-V": 0.06}], "agreement": {"margin": 0.03, "all methods but RPBE": {"on_each_member's_sign": {"agree": 3, "disagree": 0, "too_close_to_tell": 1}, "on_each_pair's_order": {"agree": 4, "disagree": 0, "too_close_to_tell": 2}}, "all methods": {"on_each_member's_sign": {"agree": 3, "disagree": 0, "too_close_to_tell": 1}, "on_each_pair's_order": {"agree": 4, "disagree": 0, "too_close_to_tell": 2}}, "HSE06-D3(BJ) against r²SCAN+rVV10": {"on_each_member's_sign": {"agree": 4, "disagree": 0}, "on_each_pair's_order": {"agree": 5, "disagree": 0, "too_close_to_tell": 1}, "mean_difference": 0.045, "mean_absolute_difference_as_percent_of_the_mean_size": 14.2, "mean_absolute_difference_in_changes_between_members_as_percent_of_their_mean_size": 10.5}, "rev-vdW-DF2 against r²SCAN+rVV10": {"on_each_member's_sign": {"agree": 3, "disagree": 0, "too_close_to_tell": 1}, "on_each_pair's_order": {"agree": 4, "disagree": 0, "too_close_to_tell": 2}, "mean_difference": -0.0625, "mean_absolute_difference_as_percent_of_the_mean_size": 19.7, "mean_absolute_difference_in_changes_between_members_as_percent_of_their_mean_size": 17.0}, "ωB97M-V against r²SCAN+rVV10": {"on_each_member's_sign": {"agree": 4, "disagree": 0}, "on_each_pair's_order": {"agree": 5, "disagree": 0, "too_close_to_tell": 1}, "mean_difference": -0.0125, "mean_absolute_difference_as_percent_of_the_mean_size": 5.5, "mean_absolute_difference_in_changes_between_members_as_percent_of_their_mean_size": 7.6}, "RPBE against r²SCAN+rVV10": {"on_each_member's_sign": {"agree": 4, "disagree": 0}, "on_each_pair's_order": {"agree": 5, "disagree": 0, "too_close_to_tell": 1}, "mean_difference": 0.182, "mean_absolute_difference_as_percent_of_the_mean_size": 57.5, "mean_absolute_difference_in_changes_between_members_as_percent_of_their_mean_size": 13.5}}}, {"quantity": "the energy of the whole removal from this site by that reagent, in eV", "methods_and_checks": ["A model of a step in thermal atomic layer etching. Materials and reagents are varied systematically, so this pair needn't be a known or workable etch. Each value is the energy of its equation's right side less the left, so a large positive one is a very unfavourable step. What isn't in square brackets is a gas. Each gas is the one written molecule, though some would condense or form dimers, as those of Al and Ga do strongly. Plane-wave PAW DFT, with no zero-point terms. Learned potentials proposed the structures, r²SCAN+rVV10 converged them, and any other method is a single point on those. RPBE has no dispersion term, so can put a state that dispersion binds, as it does a large adsorbed molecule, far too high. This sort missed our check against the temperatures at which chlorosilanes and TiCl₄ begin to etch fluoride powders, which tests only an order. Over 17 cases, the energy of an atom's whole removal from one flat face in r²SCAN+rVV10 put 28 of 38 like pairs (74%) in the measured order, where the mark was 75% and chance gives 50%. Those cases rest on seven slabs, and no other ligand or sort of surface was tested. With two or more ligands on the atom, one search alone can miss a far lower form. "], "members": [{"member": "1", "note": "[surface] + Si(CH₃)₃(OCH₃) → [vacancy] + SnF₃(OCH₃) + SiF(CH₃)₃.", "r²SCAN+rVV10": 4.24, "HSE06-D3(BJ)": 3.73, "rev-vdW-DF2": 2.95, "RPBE": 1.11, "ωB97M-V": 3.99}, {"member": "2", "note": "[surface] + 2 Si(CH₃)₃(OCH₃) → [vacancy] + SnF₂(OCH₃)₂ + 2 SiF(CH₃)₃.", "r²SCAN+rVV10": 3.97, "HSE06-D3(BJ)": 3.46, "rev-vdW-DF2": 2.68, "RPBE": 0.81, "ωB97M-V": 3.73}, {"member": "3", "note": "[surface] + 3 Si(CH₃)₃(OCH₃) → [vacancy] + SnF(OCH₃)₃ + 3 SiF(CH₃)₃.", "r²SCAN+rVV10": 3.77, "HSE06-D3(BJ)": 3.28, "rev-vdW-DF2": 2.5, "RPBE": 0.6, "ωB97M-V": 3.54}, {"member": "4", "note": "[surface] + 4 Si(CH₃)₃(OCH₃) → [vacancy] + Sn(OCH₃)₄ + 4 SiF(CH₃)₃.", "r²SCAN+rVV10": 3.64, "HSE06-D3(BJ)": 3.14, "rev-vdW-DF2": 2.37, "RPBE": 0.47, "ωB97M-V": 3.41}], "agreement": {"margin": 0.03, "all methods but RPBE": {"on_each_member's_sign": {"agree": 4, "disagree": 0}, "on_each_pair's_order": {"agree": 6, "disagree": 0}}, "all methods": {"on_each_member's_sign": {"agree": 4, "disagree": 0}, "on_each_pair's_order": {"agree": 6, "disagree": 0}}, "HSE06-D3(BJ) against r²SCAN+rVV10": {"on_each_member's_sign": {"agree": 4, "disagree": 0}, "on_each_pair's_order": {"agree": 6, "disagree": 0}, "mean_difference": -0.503, "mean_absolute_difference_as_percent_of_the_mean_size": 12.9, "mean_absolute_difference_in_changes_between_members_as_percent_of_their_mean_size": 3.5}, "rev-vdW-DF2 against r²SCAN+rVV10": {"on_each_member's_sign": {"agree": 4, "disagree": 0}, "on_each_pair's_order": {"agree": 6, "disagree": 0}, "mean_difference": -1.28, "mean_absolute_difference_as_percent_of_the_mean_size": 32.8, "mean_absolute_difference_in_changes_between_members_as_percent_of_their_mean_size": 4.0}, "ωB97M-V against r²SCAN+rVV10": {"on_each_member's_sign": {"agree": 4, "disagree": 0}, "on_each_pair's_order": {"agree": 6, "disagree": 0}, "mean_difference": -0.238, "mean_absolute_difference_as_percent_of_the_mean_size": 6.1, "mean_absolute_difference_in_changes_between_members_as_percent_of_their_mean_size": 3.5}, "RPBE against r²SCAN+rVV10": {"on_each_member's_sign": {"agree": 4, "disagree": 0}, "on_each_pair's_order": {"agree": 6, "disagree": 0}, "mean_difference": -3.16, "mean_absolute_difference_as_percent_of_the_mean_size": 80.9, "mean_absolute_difference_in_changes_between_members_as_percent_of_their_mean_size": 6.5}}}]}